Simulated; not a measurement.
{"formula": "Cr7TiO12", "space_group": "P1", "property": "magnetic ground state among collinear orders", "method": {"name": "r²SCAN+U (U = 1 eV on Cr and 1.4 eV on Ti)", "program": "dft", "known_error": "On oxides and halides with a U in our tests, it told rightly whether a magnet has a net moment or is an antiferromagnet in 158 of 184, missed measured ordered moments by 0.3 μB on average, and gave an order to 10 of 11 that really have none. Its competing phases and elements may have used one too. Put on one zero, their energies agreed within 0.13 meV per atom in nine of ten, but about one magnetic run in fifty ended in another state."}, "notes": ["The moments are spins alone, and a site's is that within a sphere whose radius is about 0.4 of its atom's shortest bond.", "A label such as Cr1 counts that element's sites, in the structure's order.", "In our tests on oxides, the gap in r²SCAN with a U missed measured ones by 0.5 eV on average, and was about as often too wide as too narrow."], "caution": "Some of these results are doubtful; see the notes after them.", "values": {"magnetic_order": "ferrimagnetic", "kind_of_order_is_decided_in_this_method": true, "net_moment_μB_per_formula_unit": 2.0, "magnetisation_T": 0.12, "site_moments_μB": {"Cr1": 2.38, "Cr2": 2.4, "Cr3": -2.39, "Cr4": -2.42, "Cr5": -2.41, "Cr6": 2.38, "Cr7": 2.38, "Ti": -0.62}, "list_of_orders": [{"order": "the ground state's order (spins opposed in all of the Cr5–Cr7 pairs at 2.70 Å, all of the Cr2–Ti pairs at 2.76 Å, all of the Cr2–Cr3 pairs at 2.91 Å, all of the Cr1–Ti pairs at 2.96 Å, none of the Cr4–Ti pairs at 3.65 Å, none of the Cr6–Cr7 pairs at 3.65 Å and none of the Cr3–Ti pairs at 3.66 Å)", "energy_meV_per_magnetic_atom": -30}, {"order": "spins opposed in all of the Cr5–Cr7 pairs at 2.70 Å, all of the Cr2–Ti pairs at 2.76 Å, all of the Cr2–Cr3 pairs at 2.91 Å, none of the Cr1–Ti pairs at 2.96 Å, none of the Cr4–Ti pairs at 3.65 Å, none of the Cr6–Cr7 pairs at 3.65 Å and all of the Cr3–Ti pairs at 3.66 Å", "energy_meV_per_magnetic_atom": -25}, {"order": "spins opposed in all of the Cr5–Cr7 pairs at 2.70 Å, none of the Cr2–Ti pairs at 2.76 Å, all of the Cr2–Cr3 pairs at 2.91 Å, none of the Cr1–Ti pairs at 2.96 Å, all of the Cr4–Ti pairs at 3.65 Å, none of the Cr6–Cr7 pairs at 3.65 Å and all of the Cr3–Ti pairs at 3.66 Å", "energy_meV_per_magnetic_atom": -22}, {"order": "parallel spins", "energy_meV_per_magnetic_atom": 0}, {"order": "Cr opposed to Ti (spins opposed in none of the Cr5–Cr7 pairs at 2.70 Å, all of the Cr2–Ti pairs at 2.76 Å, none of the Cr2–Cr3 pairs at 2.91 Å, all of the Cr1–Ti pairs at 2.96 Å, all of the Cr4–Ti pairs at 3.65 Å, none of the Cr6–Cr7 pairs at 3.65 Å and all of the Cr3–Ti pairs at 3.66 Å)", "energy_meV_per_magnetic_atom": 1.6}]}, "structure": {"cell": {"a": 4.989, "b": 5.392, "c": 7.365, "alpha": 96.07, "beta": 90.32, "gamma": 89.75}, "sites": [["Cr", "1a", 0, 0, 0], ["Cr", "1a", -0.0031, 0.0021, 0.5013], ["Cr", "1a", -0.0023, 0.3894, 0.8035], ["Cr", "1a", 0.4969, 0.8925, 0.3081], ["Cr", "1a", 0.4992, 0.8928, 0.8061], ["Cr", "1a", 0.4969, 0.5022, 0.5052], ["Cr", "1a", 0.4992, 0.5024, 0.9975], ["Ti", "1a", -0.0061, 0.3968, 0.2977], ["O", "1a", 0.1597, 0.3455, 0.0487], ["O", "1a", 0.1511, 0.0426, 0.7494], ["O", "1a", 0.1974, 0.7013, 0.4055], ["O", "1a", 0.3021, 0.1981, 0.4046], ["O", "1a", 0.3452, 0.5451, 0.7507], ["O", "1a", 0.3472, 0.8487, 0.0558], ["O", "1a", 0.652, 0.8481, 0.5572], ["O", "1a", 0.6459, 0.543, 0.2518], ["O", "1a", 0.6945, 0.1965, 0.9031], ["O", "1a", 0.8049, 0.6957, 0.903], ["O", "1a", 0.8412, 0.3464, 0.5589], ["O", "1a", 0.8473, 0.0327, 0.2482]], "relaxed_in": "r²SCAN+U (U = 1 eV on Cr and 1.4 eV on Ti)", "starting_structure": "a calculated one from the Materials Project"}, "ground_state": {"method": "r²SCAN+U", "program": "dft", "energy_above_hull_meV_per_atom": 11}, "notes_on_the_results": {"notes": ["By their coarse meshes of k-points, the list's energies can be several meV off.", "The lowest calculated mixture of competing phases rests on the fitted energy of Cr, with which that metal's compounds are usually off by 0.1 eV for each of its atoms, and seldom by over 0.3. Alloys and other metal-rich compounds of Cr are left out in r²SCAN+U, and one of them might lower the mixture.", "Spins are opposed in all of the Cr5–Cr7 pairs at 2.65 Å and in all of the Cr1–Cr3 pairs at 2.67 Å.", "This is the lowest state found from 95 collinear starts. The list's distances and energies, per Cr or Ti atom, are from rougher runs with fewer k-points, on the structure relaxed from parallel spins. With the two compared states relaxed and with the full k-points, this state lies 39 meV per Cr or Ti atom below parallel spins. The list leaves out further states, from −20 up.", "The electrons with a U may settle in several states, and this is the lowest that a search found in this cell."]}}